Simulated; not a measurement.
{"formula": "CuInTe2", "space_group": "I-42d", "property": "each d shell's own U and V, and the gap and moments with them", "method": {"name": "linear response for U and V, starting from the crystal as relaxed in r²SCAN+rVV10", "program": "dft", "settings": {"element": "Cu"}, "run_in": "PBEsol+U+V", "as_run": ["Linear response in the DFT code, in PBEsol, gives this crystal no U. Cu has a full d shell, with every orbital at least 97% filled, and a full shell barely responds to a shift of its levels, so that a U from it would mean nothing."], "in_general": "U, the repulsion within a d shell, and V, that with the ligands' p shells, come from their occupations' response to shifted levels, self-consistently in PBEsol, on the ground state's structure and magnetic order. A U belongs to its functional and orbitals, here the 2+ ions'. Gaps missed measured ones by 0.7 eV on average. A 3d oxide's valence top can be falsely O p, as in LiCoO₂. The DFT code calculates the states, their responses and each U and V. Our own scripts take means, gaps and orbitals' shares from its outputs, and the middle of any V that it gives only as a range."}, "values": {"mean_U_by_linear_response_in_eV": null, "mean_V_to_the_ligands_by_linear_response_in_eV": null, "band_gap_by_PBEsol+U+V_in_eV": null, "largest_moment_of_an_atom_by_PBEsol+U+V_in_μB": null, "d_share_of_the_valence-band_top_by_PBEsol+U+V_in_%": null}, "structure": {"cell": {"a": 6.199, "c": 12.415}, "sites": [["Cu", "4a", 0, 0, 0], ["In", "4b", 0, 0, 0.5], ["Te", "8d", 0.2156, 0.25, 0.125]], "relaxed_in": "r²SCAN+rVV10", "starting_structure": "a measured one from the Crystallography Open Database"}, "notes_on_the_results": {"notes": ["Linear response in the DFT code, in PBEsol, gives this crystal no U. Cu has a full d shell, with every orbital at least 97% filled, and a full shell barely responds to a shift of its levels, so that a U from it would mean nothing."]}, "run_times": {"this_calculation": ["PBEsol+U+V ground state (8 atoms, 2×2×2 k-mesh): 2 s on 16 vCPUs (AMD EPYC)."]}}